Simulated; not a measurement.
{"formula": "YRu3Si2", "space_group": "P6/mmm", "property": "surface energy and work function", "of": {"face": "(1 1 -2 1)", "termination": "half a plane of Ru, with YRu2Si2 at 1.10 Å beneath it as cut"}, "method": {"name": "r²SCAN on a slab", "program": "dft", "known_error": "In our r²SCAN tests on four faces of Fe and Ni, work functions were 0.25 to 1.0 eV too low, and Fe's mean surface energy matched measurement; other magnets' are untested."}, "notes": ["The slab was started in the crystal's magnetic order, and no other was tried at the face.", "The surface stress is rough: in our test on one face of a metal, it went from 0.8 to 1.9 N/m with the mesh and the thickness.", "The moments are sizes, for each element's outermost atoms, however deep those lie. Each is within a sphere whose radius is about 0.4 of its atom's shortest bond, so a change in that bond at the face changes the value by that alone.", "The cut leaves half of one plane on each side, and a face that ends in a whole plane can have very different values.", "The slab is bare and stoichiometric. A learned potential (PET-OMat) chose its cut and starting positions, from which r²SCAN relaxed it, with its middle held. A reconstruction may have been missed, and no other thickness was tried."], "caution": "The crystal's structure or ground state is in some doubt; see the notes after the results.", "values": {"surface_energy_J_per_m2": 1.89, "work_function_eV": 4.52, "tensile_surface_stress_averaged_over_directions_N_per_m": 2.5, "outer_atoms_move_out_from_slab_middle_A": {"Ru": -0.47}, "moment_within_spheres_of_topmost_atoms_μB": {"Ru": 0.94}, "their_moment_within_spheres_in_the_crystal_μB": {"Ru": 0.34}}, "structure": {"cell": {"a": 5.52, "c": 3.63}, "sites": [["Y", "1a", 0, 0, 0], ["Ru", "3g", 0.5, 0, 0.5], ["Si", "2c", "1/3", "2/3", 0]], "relaxed_in": "r²SCAN", "starting_structure": "a calculated one from the Materials Project", "slab": {"atoms": 60, "thickness_A": 11.0, "surface_cell": {"a": 9.12, "b": 9.56, "gamma": 90.0}}}, "ground_state": {"method": "r²SCAN", "program": "dft", "energy_above_hull_meV_per_atom": 113, "magnetic_order": "ferromagnetic", "kind_of_order_is_decided_in_this_method": false}, "notes_on_the_results": {"notes": ["The cut breaks 18.4 Y–Ru (3.30 Å), 13.8 Ru–Si (2.42 Å), 9.2 Ru–Ru (2.76 Å), 9.2 Y–Si (3.19 Å) and 2.3 Y–Y (3.63 Å) bonds per nm², for the two new faces together.", "Another cut of this face gives 1.91 J/m², as the mean of its two sides.", "The remaining notes are on the crystal's structure and ground state.", "The magnetic order is undecided, since the lowest states are too close to rank with confidence. DFT often gives a metal weak moments that the real one lacks, so this one's may not be real.", "The ground state leaves out spin–orbit coupling, which is strong on Ru, and can change or remove the moments, and with them the order and any gap."]}, "run_times": {"this_property": ["The learned potential PET-OMat, first guess at the structure, which DFT may not use (6 atoms): 7 s on 4 vCPUs (Intel Xeon).", "The learned potential PET-OMat, screening and relaxations of candidate slabs, 3 runs (at most 96 atoms): from 48 s (1 face) to 4.4 min (11 faces) on 16 vCPUs (AMD EPYC), summing to 6.2 min.", "r²SCAN relaxation in a fixed cell, 6 runs (spin-polarised, cell with vacuum): from 19 s (18 atoms, 49 k-points, 4 steps) to 5.1 min (60 atoms, 16 k-points, 9 steps) on 16 vCPUs (AMD EPYC), summing to 12 min.", "r²SCAN single point, 10 runs (spin-polarised): from 28 s (18 atoms, 100 k-points, cell with vacuum) to 3.0 min (60 atoms, 36 k-points, cell with vacuum) on 16 vCPUs, summing to 15 min.", "r²SCAN single point, 2 runs (6 atoms, spin-polarised): 26 s (1,800 k-points) and 84 s (2,100 k-points) on 4 vCPUs (AMD EPYC).", "Together these used 8.8 vCPU-hours.", "These runs were for 6 cuts of its faces together."]}}